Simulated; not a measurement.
{"formula": "Zr2MnB2", "space_group": "P4/mbm", "property": "altermagnetism and spin splitting", "method": {"name": "r²SCAN", "program": "dft", "known_error": "Its classing of a given order agreed with a second analysis for all 137 antiferromagnets in our tests, so it is as sure as the calculated order and structure."}, "notes": ["The remaining notes are on the crystal's structure and ground state.", "r²SCAN can give a metal moments that are too large, or that the real one lacks, and can choose the wrong order."], "caution": "The crystal's structure or ground state is in some doubt; see the notes after the results.", "values": {"is_altermagnet": false, "largest_spin_moment_within_a_sphere_μB": 3.09, "best_other_order_less_best_altermagnet_meV_per_magnetic_atom": -111}, "structure": {"cell": {"a": 6.157, "c": 3.539}, "sites": [["Zr", "4g", 0.1809, 0.6809, 0], ["Mn", "2b", 0, 0, 0.5], ["B", "4h", 0.3957, 0.8957, 0.5]], "relaxed_in": "r²SCAN", "starting_structure": "a calculated one from the Alexandria database"}, "ground_state": {"method": "r²SCAN", "program": "dft", "energy_above_hull_meV_per_atom": 134, "magnetic_order": "antiferromagnetic"}, "notes_on_the_results": {"notes": ["In the calculated order, spins are parallel out to 3.54 Å, and opposed in half of the Mn–Mn pairs at 4.35 Å and in half at 5.61 Å. The real crystal's pattern can be another.", "It isn't an altermagnet, since a translation takes one spin's atoms to the other's, which makes the two spins' bands the same at every k-point. Of the orders that were searched, the best altermagnet lies 111 meV per Mn higher. That compares the best order of each sort on the structure and k-points of the search's rougher runs, and so leaves out what each gains by relaxing.", "The remaining notes are on the crystal's structure and ground state.", "In its magnetic order, a distortion strains the crystal by up to 0.6%, which is averaged out in the structure that is given."]}}